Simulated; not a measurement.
{"formula": "TbCoSi3", "space_group": "I4mm", "property": "plasma frequency and Fermi velocity", "method": {"name": "r²SCAN", "program": "Our DFT code and BoltzTraP2 26.3.1", "known_error": "In our tests on 28 metals, its plasma frequencies missed the measured ones by 13% in the median and were mostly too high, most of all in the magnets Fe and FeSn, at 1.7 and 2.6 times the measured."}, "notes": ["BoltzTraP2 interpolated the bands from 264 irreducible k-points. The sums over the Fermi surface are at 300 K, without spin–orbit coupling. The plasma frequency is Drude's, unscreened. All electrons are taken to have one mean free path λ, which isn't calculated. Correlations that make electrons heavier are left out.", "The remaining notes are on the crystal's structure and ground state.", "Tb is calculated as trivalent, with its 4f electrons held in the core, so their moment and levels are left out. Its PAW file is pslibrary's, regenerated with an added f projector that was set by agreement with VASP."], "values": {"plasma_frequency_eV": 4.03, "rms_fermi_velocity_1e5_m_per_s": 5.76, "resistivity_times_mean_free_path_1e-16_ohm_m2": 18.7, "lowest_plasma_frequency_eV": 3.52, "highest_plasma_frequency_eV": 4.26, "resistivity_times_mean_free_path_along_best_axis_1e-16_ohm_m2": 18.2, "resistivity_times_mean_free_path_along_worst_axis_1e-16_ohm_m2": 19.8}, "structure": {"cell": {"a": 4.042, "c": 9.482}, "sites": [["Tb", "2a", 0, 0, 0], ["Co", "2a", 0, 0, 0.3434], ["Si", "2a", 0, 0, 0.5754], ["Si", "4b", 0, 0.5, 0.2423]], "relaxed_in": "r²SCAN", "starting_structure": "a calculated one from the Materials Project"}, "ground_state": {"method": "r²SCAN", "program": "our DFT code", "energy_above_hull_meV_per_atom": 0, "magnetic_order_without_4f_moments": "none"}, "notes_on_the_results": {"notes": ["The plasma frequency is 4.26 eV in the ab plane and 3.52 along c, with a root mean square of 4.03. On their own k-mesh, these sums have 0.29 states per eV and atom at the Fermi level.", "The resistivity times λ is 18.2 × 10⁻¹⁶ Ω m² in the ab plane and 19.8 along c, with a harmonic mean of 18.7."]}, "run_times": {"this_property": ["Our DFT code, r²SCAN single point with band energies, 3 runs (5 atoms, 600 k-points): from 11 s (bands at 100 k-points) to 14 s (bands at 264 k-points) on 4 vCPUs (AMD EPYC), summing to 38 s.", "BoltzTraP2, band interpolation and Boltzmann transport, 2 runs (5 atoms, 3 bands): 7 s (100 irreducible k-points) and 8 s (264 irreducible k-points) on 4 vCPUs (AMD EPYC).", "Together these used 3.5 vCPU-minutes."]}}